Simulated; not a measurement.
{"formula": "As2Te3", "space_group": "C2/m", "property": "a dopant's or impurity's charge states, levels and formation energy", "of": {"defect": "Ta on As's site", "site": ["As", "4i", 0.2951, 0, 0.8586]}, "series": ["Guests on As's site in As2Te3 (C2/m)", "Ta on As's site in different crystals"], "results": {"r²SCAN+rVV10": {"method": {"name": "r²SCAN+rVV10 supercell at one k-point, searched from several starting structures in PBEsol, corrected for its size, and set against HSE06's band edges", "program": "VASP 6.6.1 for the supercells and the alignment of the band edges, and our DFT code for the host's permittivities, gap in HSE06 and competing phases, with our own scripts for the search, the relaxations and the size correction", "known_error": "As it's run here, against 33 measured levels of 4d and 5d metals on a site (21 in Si or Ge), this method was 0.18 eV off on average, or 14% of the gap (35% at worst), and mostly too high, where guessing mid-gap is 26% off. Any that it didn't find in the gap (5) count as at its edge. That passed our mark. For impurities of all sorts it missed our pass mark in Ge, since it lacked over a fifth of the levels and it often mistook the change from one guest to another: 29 levels were 24% of the gap off on average, and mostly too high. The tests of the method as it's run here weren't blind: the calculation, and our rules for which values count, were refined after results on those cases had been seen, though nothing was fitted to them. Formation energies were checked only for 8 interstitial 3d metals in Si, and were 0.43 eV (16%) from measured ones on average, and mostly too low.", "formation_energies": "They are VASP's, and aren't shifted to our DFT code's, since no repeat in that code gave one. Only one of the host's elements is set by our DFT code's formation energy of the host. VASP's PAW files here are lighter, and on 247 binary compounds such files' formation energies differed from our DFT code's by 2% on average, but by up to 0.6 eV an ion in oxides."}, "values": {"stable_charges": null, "transition_levels": null, "formation_energy_with_fermi_level_at_valence_band_top_eV": null, "formation_energy_with_fermi_level_in_mid_gap_eV": null}}, "HSE06": {"method": {"name": "HSE06 supercell at one k-point, with the atoms relaxed from where r²SCAN+rVV10 left them after a search in PBEsol, and corrected for its size", "program": "Our DFT code, after the semilocal runs in VASP 6.6.1, with our own scripts for the search, the relaxations and the size correction", "known_error": "As it's run here, against 33 measured levels of 4d and 5d metals on a site (21 in Si or Ge), this method was 0.12 eV off on average, or 10% of the gap (32% at worst), and mostly too high, where guessing mid-gap is 26% off. Any that it didn't find in the gap (6) count as at its edge. That passed our mark. For impurities of all sorts it missed our pass mark in Ge, since it lacked over a fifth of the levels and it often mistook the change from one guest to another: 30 levels were 24% of the gap off on average, and mostly too high. The tests of the method as it's run here weren't blind: the calculation, and our rules for which values count, were refined after results on those cases had been seen, though nothing was fitted to them."}, "values": {"stable_charges": null, "transition_levels": null}}, "DD-RSH-CAM": {"method": {"name": "DD-RSH-CAM supercell at one k-point, with the atoms relaxed from where r²SCAN+rVV10 left them after a search in PBEsol, and corrected for its size", "program": "Our DFT code, after the semilocal runs in VASP 6.6.1, with our own scripts for the search, the relaxations and the size correction", "known_error": "As it's run here, against 31 measured levels of 4d and 5d metals on a site (21 in Si or Ge), this method was 0.17 eV off on average, or 13% of the gap (32% at worst), and mostly too high, where guessing mid-gap is 25% off. Any that it didn't find in the gap (6) count as at its edge. That passed our mark. It gave no value for 2 more. For impurities of all sorts it missed our pass mark in Ge, since it lacked over a fifth of the levels and it often mistook the change from one guest to another: 30 levels were 23% of the gap off on average, and mostly too high. The tests of the method as it's run here weren't blind: the calculation, and our rules for which values count, were refined after results on those cases had been seen, though nothing was fitted to them."}, "values": {"stable_charges": null, "transition_levels": null}}}, "explaining_quantities": {"about": "These are for the first supercell, and the charges that came out stable, except those whose energy is only an estimate. Each functional relaxes from the last one's structure, and stops once it's predicted to gain under 8 meV more (16 in r²SCAN, after its first step), so distances may be a few hundredths of an Å off its own minimum, or still the last one's. One k-point can split bonds that should be equal, by as much as 6% for a soft centre in a narrow gap, and so a splitting of that size doesn't show a real distortion. A guest's move off its site may be false too. Orbitals are Kohn–Sham ones at the supercell's one k-point, which misses the band edges, and count from that functional's own valence-band top with no correction for the cell's charge, so they aren't transition levels. The nearest atoms needn't all be bonded.", "host_band_edges_on_r²SCAN+rVV10's_structure_with_the_mean_potentials_aligned": {"r²SCAN+rVV10": {"valence_band_top_eV": 0.0, "conduction_band_bottom_eV": 0.52}, "HSE06": {"valence_band_top_eV": -0.15, "conduction_band_bottom_eV": 0.61}}, "r²SCAN+rVV10": {"moments_and_shares": "within VASP's atomic spheres", "nearest_atoms_of_the_replaced_atom_Å": {"Te": [2.83, 2.83, 2.92, 2.92, 3.0]}, "by_charge": {"+2": {"is_settled": false, "nearest_atoms_Å": {"Te": [2.81, 2.82, 2.82, 2.85, 2.86]}, "guest_off_its_site_Å": 0.06, "the_cell's_moment_μB": 0, "highest_filled_orbital": {"eV": -0.19, "percent_on_the_guest": 4}, "lowest_empty_orbital": {"percent_on_the_guest": 31}}, "0": {"is_settled": false, "nearest_atoms_Å": {"Te": [2.76, 2.78, 2.83, 2.84, 2.91, 2.92]}, "largest_move_of_a_host_atom_Å": 0.66, "the_cell's_moment_μB": 0, "highest_filled_orbital": {"eV": 0.09, "percent_on_the_guest": 10}, "lowest_empty_orbital": {"percent_on_the_guest": 34}}, "-1": {"is_settled": false, "nearest_atoms_Å": {"Te": [2.8, 2.81, 2.84, 2.84, 2.89, 2.92]}, "guest_off_its_site_Å": 0.55, "largest_move_of_a_host_atom_Å": 0.66, "the_cell's_moment_μB": 1, "moment_on_the_guest_μB": 0.46, "highest_filled_orbital": {"eV": 0.39, "percent_on_the_guest": 39}, "lowest_empty_orbital": {"percent_on_the_guest": 17}}, "-2": {"is_settled": false, "nearest_atoms_Å": {"Te": [2.83, 2.83, 2.86, 2.88, 2.9, 2.95]}, "largest_move_of_a_host_atom_Å": 0.84, "the_cell's_moment_μB": 0, "highest_filled_orbital": {"eV": 0.29}, "lowest_empty_orbital": {"eV": 0.73, "percent_on_the_guest": 17}}}}, "HSE06": {"moments_and_shares": "Hirshfeld's and Voronoi's, in our DFT code", "nearest_atoms_of_the_replaced_atom_Å": {"Te": [2.82, 2.82, 2.91, 2.92, 2.99]}, "by_charge": {"+2": {"is_settled": false, "nearest_atoms_Å": {"Te": [2.81, 2.81, 2.82, 2.85, 2.86]}, "guest_off_its_site_Å": 0.06, "the_cell's_moment_μB": 0, "highest_filled_orbital": {"percent_on_the_guest": 2}, "lowest_empty_orbital": {"eV": 0.95, "percent_on_the_guest": 16}}, "0": {"is_settled": false, "nearest_atoms_Å": {"Te": [2.75, 2.76, 2.82, 2.84, 2.9, 2.91]}, "guest_off_its_site_Å": 0.6, "the_cell's_moment_μB": 0, "highest_filled_orbital": {"eV": 0.05, "percent_on_the_guest": 6}, "lowest_empty_orbital": {"eV": 0.96}}, "-1": {"is_settled": false, "nearest_atoms_Å": {"Te": [2.8, 2.8, 2.83, 2.84, 2.88, 2.92]}, "guest_off_its_site_Å": 0.58, "the_cell's_moment_μB": 1, "moment_on_the_guest_μB": 0.62, "highest_filled_orbital": {"eV": 0.34, "percent_on_the_guest": 28}, "lowest_empty_orbital": {"eV": 1.01, "percent_on_the_guest": 10}}, "-3": {"is_settled": false, "nearest_atoms_Å": {"Te": [2.85, 2.85, 2.9, 2.91, 2.92, 2.99]}, "guest_off_its_site_Å": 0.7, "the_cell's_moment_μB": 1, "moment_on_the_guest_μB": 0.13, "highest_filled_orbital": {"eV": 0.51, "percent_on_the_guest": 8}, "lowest_empty_orbital": {"eV": 0.83, "percent_on_the_guest": 6}}}}, "DD-RSH-CAM": {"moments_and_shares": "Hirshfeld's and Voronoi's, in our DFT code", "nearest_atoms_of_the_replaced_atom_Å": {"Te": [2.72, 2.82, 2.82, 2.93, 2.93, 2.99]}, "by_charge": {"+2": {"is_settled": false, "nearest_atoms_Å": {"Te": [2.81, 2.81, 2.81, 2.86, 2.87]}, "guest_off_its_site_Å": 0.06, "largest_move_of_a_host_atom_Å": 0.43, "the_cell's_moment_μB": 0, "highest_filled_orbital": {"percent_on_the_guest": 3}, "lowest_empty_orbital": {"eV": 0.78}}, "0": {"is_settled": false, "nearest_atoms_Å": {"Te": [2.77, 2.78, 2.83, 2.83, 2.91, 2.91]}, "guest_off_its_site_Å": 0.58, "the_cell's_moment_μB": 0, "highest_filled_orbital": {"eV": 0.05, "percent_on_the_guest": 6}, "lowest_empty_orbital": {"eV": 0.79, "percent_on_the_guest": 25}}, "-3": {"is_settled": false, "nearest_atoms_Å": {"Te": [2.86, 2.86, 2.9, 2.91, 2.92, 3.02]}, "largest_move_of_a_host_atom_Å": 0.74, "the_cell's_moment_μB": 1, "highest_filled_orbital": {"eV": 0.47, "percent_on_the_guest": 8}, "lowest_empty_orbital": {"eV": 0.69, "percent_on_the_guest": 6}}}}}, "structure": {"host": {"relaxed_in": "r²SCAN+rVV10", "relaxed_by": "our DFT code", "cell": {"a": 14.613, "b": 4.022, "c": 9.989, "beta": 94.73}, "sites": [["As", "4i", 0.1175, 0, 0.4386], ["As", "4i", 0.2951, 0, 0.8586], ["Te", "4i", 0.1283, 0, 0.9679], ["Te", "4i", 0.2785, 0, 0.3361], ["Te", "4i", 0.4653, 0, 0.7121]], "starting_structure": "a measured one from the Crystallography Open Database"}, "defect_in_r²SCAN+rVV10": {"supercell_vectors_Å": [[-0.856, 0.0, 9.952], [7.307, -10.054, 0.024], [7.307, 10.054, 0.024]], "the_16_nearest_atoms_from_the_guest_by_charge_Å": {"+2, not settled": [["Te", -2.35, 0.01, 1.17], ["Te", 1.06, 1.99, 1.67], ["Te", 1.06, -1.99, 1.69], ["Te", 2.41, 0.01, -1.46], ["Te", -0.88, -1.99, -1.84], ["Te", -0.89, 1.99, -1.85], ["As", -1.36, 2.13, 2.94], ["As", -1.37, -2.13, 2.94], ["As", 1.52, -2.15, -2.95], ["As", 1.47, 2.19, -3.02], ["As", -0.01, -4.24, 0.03], ["As", -0.01, 4.26, 0.02], ["As", -2.29, 0.0, -4.21], ["Te", -2.48, -4.05, 1.13], ["Te", -2.47, 4.06, 1.15], ["Te", 2.86, 0.0, 3.99]], "0, not settled": [["As", 1.27, -1.61, -1.81], ["Te", -1.39, -1.78, -1.59], ["Te", 2.41, 0.82, -1.12], ["Te", 0.69, -1.82, 2.05], ["Te", -2.49, 0.23, 1.34], ["Te", -1.09, 2.17, -1.61], ["Te", 0.69, 2.1, 1.91], ["As", -1.83, -1.83, 3.12], ["As", 1.21, 2.71, -2.78], ["As", -0.3, -4.05, 0.45], ["As", -1.7, 2.12, 3.18], ["As", -0.36, 4.39, 0.33], ["Te", 2.42, -3.98, -0.68], ["As", -2.65, 0.21, -3.96], ["Te", -0.16, 0.14, -4.8], ["Te", 4.4, -1.74, 1.41]], "-1, not settled": [["As", 1.19, -1.53, -1.85], ["Te", -1.45, -1.78, -1.6], ["Te", 0.67, -1.8, 2.05], ["Te", 2.47, 0.84, -1.11], ["Te", -2.5, 0.21, 1.33], ["Te", -1.04, 2.15, -1.62], ["Te", 0.67, 2.1, 1.91], ["As", 1.33, 2.64, -2.76], ["As", -0.29, -4.02, 0.44], ["As", -1.85, -1.82, 3.14], ["As", -1.74, 2.12, 3.16], ["As", -0.37, 4.34, 0.32], ["Te", 2.39, -3.93, -0.74], ["As", -2.65, 0.22, -3.95], ["Te", -0.18, 0.16, -4.81], ["Te", 4.37, -1.76, 1.43]], "-2, not settled": [["As", 1.03, -1.19, -1.9], ["Te", 0.73, -1.79, 2.06], ["Te", -1.62, -1.88, -1.36], ["Te", -1.0, 2.15, -1.59], ["Te", 2.59, 0.8, -0.98], ["Te", -2.55, 0.14, 1.37], ["Te", 0.67, 2.11, 1.95], ["As", 1.47, 2.63, -2.56], ["As", -0.14, -4.0, 0.41], ["As", -1.77, -1.82, 3.19], ["As", -1.78, 2.09, 3.13], ["As", -0.4, 4.32, 0.39], ["Te", 2.41, -3.89, -0.95], ["As", -2.6, 0.17, -3.9], ["Te", -0.13, 0.21, -4.77], ["Te", 4.36, -1.76, 1.48]]}}}, "notes": {"on all the methods": ["Charges from +2 to −4 were calculated, in a supercell of 50 atoms whose images lie 10.0 Å apart. There, at one mean-value k-point, away from Γ, VASP relaxed 78 defect structures with PBEsol, and then, with r²SCAN+rVV10, the best at each charge that the defect held. A relaxation stops, often at its first step in the second functional, once it is predicted to gain under 4 meV more in the first or 8 meV in the second (16 after its first step), and that gain is counted. One that runs out of steps may have up to 50 meV left. The size correction (after Kumagai and Oba) uses a static permittivity of 21 to 140 by axis. Each of two sites of As had its own search through the charges. The numbers here are for the site As2, on which the defect costs least in PBEsol at a charge of +2.", "The levels on the other site are only for information, and are from r²SCAN+rVV10's energies, counted from HSE06's valence-band top. On As1 it costs 0.85 eV more in mid-gap, and has (+2/−1) at 0.51 eV; (−1/−2) at 0.51 eV.", "Only the nearest neighbours are listed, so longer bonds may be left out.", "An element's sites are numbered in the order in which the structure lists them.", "Every value leaves out spin–orbit coupling, which in r²SCAN+rVV10 narrows the host's gap by 0.14 eV (26%). It is strong in the 5d shell of Ta, so any level or spin that involves that shell is less sure.", "The host was relaxed with its symmetry kept. On a coarser k-mesh that both codes took, VASP's gap with the supercell's PAW files differs from our DFT code's in HSE06 by −0.042 eV (−5.5%), and in DD-RSH-CAM by −0.019 eV (−3.1%). The conduction-band bottom is set by our DFT code's gap, so depths below it from VASP's cells would change by as much against VASP's own.", "DD-RSH-CAM's share of exact exchange comes from the electronic permittivity in r²SCAN, and wasn't made self-consistent. Fitted to the screening in the random-phase approximation on r²SCAN's bands, its inverse range is 1.20 Å⁻¹.", "The search can miss a lower structure. In the quickest 59 settled defects of a random sample, twelve further random starting structures at each charge that they held lowered the least energy at some Fermi level by over 0.1 eV in 8, in r²SCAN's first supercell, and by up to 1.3 eV (26% of that gap). This record's search had no such random structures.", "These energies are the first supercell's alone, at one k-point. ", "To scale any error here, 0.1 eV is 13% of this crystal's gap in HSE06. The tests and other runs of ours that the methods' notes cite mostly used earlier builds of the programs."], "on r²SCAN+rVV10": ["The band edges are HSE06's, by our DFT code, 0.8 eV apart, with the top placed by VASP. Aligned by the mean electrostatic potential, HSE06's valence-band top lies 0.15 eV below r²SCAN+rVV10's, and its conduction-band bottom 0.09 eV above r²SCAN+rVV10's, whose gap is 0.52 eV with the supercell's settings. Unless it is said below, a deep level stays put while those edges move, so its depth changes by that edge's shift.", "The defect's levels aren't settled, since at a charge of −2 a rearrangement reached the far half of the cell. Started from the same rearrangement, the perfect supercell gains nothing that matters in PBEsol, so the rearrangement is the defect's own, and reaches too far for this cell.", "The study goes on without counting those runs of the defect, so none of the numbers below is settled. As the Fermi level rises through the gap, the defect's charge goes from +2 to 0, then −1, then −2. (+2/0) lies 0.54 eV above the valence-band top and 0.22 eV below the conduction-band bottom. It takes more than one electron at once (negative U), and there the charge +1 lies 0.11 eV higher. (0/−1) lies 0.68 eV above the valence-band top and 0.08 eV below the conduction-band bottom. (−1/−2) lies 0.75 eV above the valence-band top and 0.01 eV below the conduction-band bottom.", "Formation energy, not settled: 0.60 eV with the Fermi level in mid-gap (−0.16 eV at the valence-band top and 0.83 eV at the conduction-band bottom), under the conditions of growth that favour the defect most, with chemical potentials, counted from the elements at 0 K, of −1.66 eV for Ta and −0.02 eV for As, in equilibrium with elemental Te and solid TaAs₂ from the Materials Project. Where the energy is below zero, the defect would form until it had moved the Fermi level.", "At a charge of 0 the defect can capture a hole from the valence-band top, which frees 0.43 eV. Its luminescence isn't settled, since its levels aren't, so these numbers are only for information. The atoms then move, by 5.2 amu^½ Å in mass-weighted distance, and give 0.22 eV to phonons, so the emission peaks at 0.21 eV. Of that relaxation, 0.03 eV is the correction for the cell's size, mostly for the ions' polarisation beyond it. The motion and its forces are only those within the cell. By the forces that set off that motion, the phonons' mean energy is 11 meV, and so the Huang–Rhys factor is 20. That makes the band 0.12 eV wide at half its height in the cold, and 0.25 eV at 300 K. The two states' parabolas cross 0.05 eV up, which is the classical barrier to capture without light. Any error in HSE06's gap passes into these energies. This capture is at the level (+1/0), 0.43 eV above the valence-band top and 0.33 eV below the conduction-band bottom. That isn't among the levels above, since the state at a charge of +1 misses being stable by 0.11 eV where it comes nearest. In that state, with one unpaired electron and 55% of the atoms' spin on two Te and one Ta, it has 6 Te at 2.74 to 2.92 Å and 1 As at 2.88 Å, where As had 6 Te at 2.75 to 2.99 Å, and lies 0.5 Å off the site.", "At a charge of 0, −2 and −4 at least one starting structure didn't settle, or moved atoms too far out for this cell, and is left out. Where Ta has a partly filled d or f shell, its levels are less sure, since r²SCAN misplaces such a shell. The spin isn't settled, since with two unpaired electrons the charge of −2 lies only about 0.15 eV higher than with none. That near the conduction-band bottom, and at so high a charge, (−1/−2) may not lie in the gap at all, given the error of the correction for the cell's size.", "These further numbers aren't settled. States at a charge of −3 and −4 aren't counted, since a carrier is too loosely held for this method to be trusted on its energy. Another state at a charge of −2 isn't counted, since a rearrangement reached the far half of the cell. If they are counted, then by r²SCAN+rVV10's own states, at +2, +1, 0, −1, −2, −3 and −4, (−1/−3) lies 0.07 eV below the conduction-band bottom, (−3/−4) lies 0.05 eV below the conduction-band bottom and the uncounted state at a charge of −2 misses being stable by 0.00 eV. A carrier in a wide orbital is counted from its band edge there, and moves with it from r²SCAN to HSE06. The energy of so spread an electron depends on the cell. At its one k-point, the perfect crystal's lowest empty level lies 0.09 eV above the conduction-band bottom.", "The chemical potentials rest on energies at 0 K in r²SCAN+rVV10, by our DFT code, of the elements, the host and any competing phases, each relaxed within its symmetry and searched for lower magnetic states in small cells. Those phases were picked from lists of known and predicted crystals by earlier calculations and learned potentials' estimates, so one may have been missed. Unmeasured cells that seem to be only the host with a little of the guest weren't counted."], "on HSE06": ["The defect's levels aren't settled, since at a charge of −2 a rearrangement reached the far half of the cell. Started from the same rearrangement, the perfect supercell gains nothing that matters in PBEsol, so the rearrangement is the defect's own, and reaches too far for this cell. The study goes on without counting those runs of the defect, so none of the numbers below is settled.", "Our DFT code then relaxed the perfect cell and ten of the defect's structures in HSE06, on the same lattice but without dispersion forces. The perfect cell's atoms moved by up to 0.03 Å, which gained 0.08 eV, and the defect's structures were given the same moves beforehand. The valence-band top and the gap of 0.73 eV are HSE06's by our DFT code for the crystal's own cell, whose atoms were relaxed likewise, but on a k-mesh and with its symmetry kept. That narrowed the gap by 0.03 eV.", "At each structure's end our DFT code searched for a lower electronic state, with the net spin free. The atoms were held in that search, so it can miss a state that is lower only once they have moved. For the states that count it found none more than 0.03 eV lower.", "As the Fermi level rises through the gap, the defect's charge goes from +2 to 0, then −1, then −3. (+2/0) lies 0.50 eV above the valence-band top and 0.23 eV below the conduction-band bottom. It takes more than one electron at once (negative U), and there the charge +1 lies 0.12 eV higher. (0/−1) lies 0.65 eV above the valence-band top and 0.08 eV below the conduction-band bottom. (−1/−3) lies 0.71 eV above the valence-band top and 0.02 eV below the conduction-band bottom. It takes more than one electron at once, but there the charge −2 lies 0.06 eV higher, so near that a negative U isn't shown.", "Counting from the valence-band top, the study from r²SCAN+rVV10's energies, in HSE06's gap of 0.76 eV on r²SCAN's structure, has (+2/0) at 0.54 eV; (0/−1) at 0.68 eV; (−1/−2) at 0.75 eV.", "At a charge of −3, with one unpaired electron and 34% of the atoms' spin on one Ta, two Te and one As, it has 2 As at 2.58 Å and 6 Te at 2.85 to 2.99 Å, where As had 6 Te at 2.72 to 2.98 Å, and lies 0.7 Å off the site, and 2 As atoms have moved 0.7 Å towards the defect's site, and two Te have formed a bond of 3.29 Å.", "The defect's own relaxation in HSE06 gained 0.03 eV at +2, 0.03 eV at +1, 0.04 eV at 0, 0.05 eV at −1, 0.03 eV at −2 and 0.04 eV at −3. At a charge of −3 a carrier has a wide orbital, which in so small a cell gains up to 0.09 eV too much by exchange with itself, so it may be bound that much less.", "At a charge of 0 the defect can capture a hole from the valence-band top, which frees 0.38 eV. Its luminescence isn't settled, since its levels aren't, so these numbers are only for information. The atoms then move, by 5.5 amu^½ Å in mass-weighted distance, and give 0.27 eV to phonons, so the emission peaks at 0.12 eV. Of that relaxation, 0.04 eV is the correction for the cell's size, mostly for the ions' polarisation beyond it. The motion and its forces are only those within the cell. By the forces that set off that motion, the phonons' mean energy is 12 meV, and so the Huang–Rhys factor is 22. That makes the band 0.13 eV wide at half its height in the cold, and 0.28 eV at 300 K. The two states' parabolas cross 0.01 eV up, which is the classical barrier to capture without light. Any error in HSE06's gap passes into these energies. This capture is at the level (+1/0), 0.38 eV above the valence-band top and 0.35 eV below the conduction-band bottom. That isn't among the levels above, since the state at a charge of +1 misses being stable by 0.12 eV where it comes nearest. In that state, with one unpaired electron and 52% of the atoms' spin on two Te and one Ta, it has 6 Te at 2.71 to 2.92 Å and 1 As at 2.84 Å, where As had 6 Te at 2.72 to 2.98 Å, and lies 0.5 Å off the site, and 2 As atoms have moved 0.5 to 0.7 Å off their sites.", "At a charge of 0, −2 and −4 at least one starting structure didn't settle, or moved atoms too far out for this cell, and is left out. Where Ta has a partly filled d or f shell, its levels are less sure, since its starting structures and spins come from semilocal functionals, and a hybrid too can misplace such a shell. That near the conduction-band bottom, and at so high a charge, (−1/−3) may not lie in the gap at all, given the error of the correction for the cell's size.", "These further numbers aren't settled. A state at a charge of −4 isn't counted, since a carrier is held only weakly or loosely, and a distortion that wasn't calculated might trap it. Another state at a charge of −2 isn't counted, since a rearrangement reached the far half of the cell before the hybrid's own relaxation. If they are counted, then by HSE06's own states, at +2, +1, 0, −1, −2, −3 and −4, (−1/−4) lies 0.05 eV below the conduction-band bottom, and the uncounted state at a charge of −2 misses being stable by 0.07 eV. The energy of so spread an electron depends on the cell. At its one k-point, the perfect crystal's lowest empty level lies 0.16 eV above the conduction-band bottom, and the electron gains up to 0.09 eV by exchange with itself."], "on DD-RSH-CAM": ["The defect's levels aren't settled, since at a charge of −2 a rearrangement reached the far half of the cell. Started from the same rearrangement, the perfect supercell gains nothing that matters in PBEsol, so the rearrangement is the defect's own, and reaches too far for this cell. The study goes on without counting those runs of the defect, so none of the numbers below is settled.", "Our DFT code then relaxed the perfect cell and ten of the defect's structures in DD-RSH-CAM, on the same lattice but without dispersion forces. The perfect cell's atoms moved by up to 0.02 Å, which gained 0.01 eV, and the defect's structures were given the same moves beforehand. The valence-band top and the gap of 0.60 eV are DD-RSH-CAM's by our DFT code for the crystal's own cell, whose atoms were relaxed likewise, but on a k-mesh and with its symmetry kept. That hardly changed the gap. DD-RSH-CAM's share of exact exchange falls from 100% at short range to 3% at long range, which is the inverse of the crystal's electronic permittivity, and is half way between at 0.4 Å.", "At each structure's end our DFT code searched for a lower electronic state, with the net spin free. The atoms were held in that search, so it can miss a state that is lower only once they have moved. For the states that count it found none more than 0.03 eV lower.", "As the Fermi level rises through the gap, the defect's charge goes from +2 to 0, then −3. (+2/0) lies 0.41 eV above the valence-band top and 0.20 eV below the conduction-band bottom. It takes more than one electron at once (negative U), and there the charge +1 lies 0.11 eV higher. (0/−3) lies 0.56 eV above the valence-band top and 0.05 eV below the conduction-band bottom. It takes more than one electron at once (negative U), and there the charge −1 lies 0.01 eV higher and −2 lies 0.12 eV higher.", "Counting from the valence-band top, the study from r²SCAN+rVV10's energies, in HSE06's gap of 0.8 eV, has (+2/0) at 0.54 eV; (0/−1) at 0.68 eV; (−1/−2) at 0.75 eV. That puts (+2/0) 0.22 eV, (0/−1) 0.08 eV and (−1/−2) 0.01 eV below HSE06's conduction-band bottom.", "At a charge of 0, it has 1 As at 2.70 Å and 6 Te at 2.77 to 2.91 Å, where As had 6 Te at 2.75 to 2.98 Å, and lies 0.6 Å off the site. At a charge of −3, with one unpaired electron, it has 2 As at 2.60 Å and 6 Te at 2.86 to 3.02 Å, where As had 6 Te at 2.75 to 2.98 Å, and lies 0.7 Å off the site, and one Te atom has moved 0.7 Å away from the defect's site, and two Te have formed a bond of 3.28 Å.", "The defect's own relaxation in DD-RSH-CAM gained 0.02 eV at +2, 0.02 eV at +1, 0.02 eV at 0, 0.03 eV at −1, 0.02 eV at −2 and 0.03 eV at −3. At a charge of −3 a carrier has a wide orbital, which in so small a cell gains up to 0.06 eV too much by exchange with itself, so it may be bound that much less.", "At a charge of +1 the defect can capture an electron from the conduction-band bottom, which frees 0.31 eV. Its luminescence isn't settled, since its levels aren't, so these numbers are only for information. The atoms then move, by 5.1 amu^½ Å in mass-weighted distance, and give 0.20 eV to phonons, so the emission peaks at 0.11 eV. Of that relaxation, 0.03 eV is the correction for the cell's size, mostly for the ions' polarisation beyond it. The motion and its forces are only those within the cell. By the forces that set off that motion, the phonons' mean energy is 13 meV, and so the Huang–Rhys factor is 15. That makes the band 0.12 eV wide at half its height in the cold, and 0.24 eV at 300 K. The two states' parabolas cross 0.02 eV up, which is the classical barrier to capture without light. Any error in DD-RSH-CAM's gap passes into these energies. This capture is at the level (+1/0), 0.30 eV above the valence-band top and 0.31 eV below the conduction-band bottom. That isn't among the levels above, since the state at a charge of +1 misses being stable by 0.11 eV where it comes nearest. In that state, with one unpaired electron and 49% of the atoms' spin on two Te and one Ta, it has 6 Te at 2.74 to 2.92 Å and 1 As at 2.85 Å, where As had 6 Te at 2.75 to 2.98 Å, and lies 0.5 Å off the site.", "At a charge of 0, −2 and −4 at least one starting structure didn't settle, or moved atoms too far out for this cell, and is left out. Where Ta has a partly filled d or f shell, its levels are less sure, since its starting structures and spins come from semilocal functionals, and a hybrid too can misplace such a shell. That near the conduction-band bottom, and at so high a charge, (0/−3) may not lie in the gap at all, given the error of the correction for the cell's size.", "These further numbers aren't settled. A state at a charge of −4 isn't counted, since a carrier is held only weakly or loosely, and a distortion that wasn't calculated might trap it. Another state at a charge of −2 isn't counted, since a rearrangement reached the far half of the cell before the hybrid's own relaxation. If they are counted, then by DD-RSH-CAM's own states, at +2, +1, 0, −1, −2, −3 and −4, (0/−4) lies 0.05 eV below the conduction-band bottom, and the uncounted state at a charge of −2 misses being stable by 0.07 eV. The energy of so spread an electron depends on the cell. At its one k-point, the perfect crystal's lowest empty level lies 0.14 eV above the conduction-band bottom, and the electron gains up to 0.06 eV by exchange with itself."]}, "run_times": ["HSE06 single point, with a search for lower states, in our DFT code, 2 runs (50 atoms): 183 to 348 s each on 8 vCPUs (AMD EPYC).", "HSE06 relaxation, with a search for lower states, in our DFT code, 11 runs (50 atoms): 180 to 2,553 s each on 8 vCPUs (AMD EPYC, Intel Xeon).", "HSE06 band edges of the host in our DFT code (10 atoms): 23 s on 16 vCPUs (AMD EPYC).", "HSE06 relaxation of the host's own cell in our DFT code (10 atoms): 131 s on 8 vCPUs (Intel Xeon).", "HSE06 band edges of the host in our DFT code (10 atoms): 117 s on 8 vCPUs (Intel Xeon).", "DD-RSH-CAM single point, with a search for lower states, in our DFT code, 2 runs (50 atoms): 191 to 211 s each on 8 vCPUs (AMD EPYC, Intel Xeon).", "DD-RSH-CAM relaxation, with a search for lower states, in our DFT code, 11 runs (50 atoms): 169 to 1,979 s each on 8 vCPUs (AMD EPYC, Intel Xeon).", "DD-RSH-CAM band edges of the host in our DFT code (10 atoms): 25 s on 16 vCPUs (AMD EPYC).", "DD-RSH-CAM relaxation of the host's own cell in our DFT code (10 atoms): 118 s on 8 vCPUs (Intel Xeon).", "DD-RSH-CAM band edges of the host in our DFT code (10 atoms): 53 s on 8 vCPUs (AMD EPYC)."]}